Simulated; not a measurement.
{"formula": "Sr7Ca2", "space_group": "P-62m", "property": "a calculation that gave no result", "of": {"calculation": "small strains"}, "method": {"name": "small strains, for the crystal as relaxed in r²SCAN", "program": "The DFT code for the ground state"}, "caution": "The crystal's structure or ground state is in some doubt; see the notes after the results.", "structure": {"cell": {"a": 11.631, "c": 4.144}, "sites": [["Sr", "1a", 0, 0, 0], ["Sr", "3f", 0.3602, 0, 0], ["Sr", "3g", 0.6871, 0, 0.5], ["Ca", "2d", "1/3", "2/3", 0.5]], "relaxed_in": "r²SCAN", "starting_structure": "a calculated one from the Alexandria database"}, "ground_state": {"method": "r²SCAN", "program": "dft", "energy_above_hull_meV_per_atom": 24, "magnetic_order": "antiferromagnetic"}, "notes_on_the_results": {"notes": ["A strained cell's calculation didn't finish.", "The remaining notes are on the crystal's structure and ground state.", "Another structure of this formula, one from Alexandria in space group P-31m, lies 7 meV per atom below the crystal.", "Only some starts reach its moments, and DFT often gives such a metal moments that the real one lacks, so this one's may not be real.", "In its magnetic order, a distortion shifts atoms by up to 0.03 Å, which is averaged out in the structure that is given."]}, "run_times": {"this_calculation": ["r²SCAN relaxation in a fixed cell for the elastic constants, 7 runs (18 atoms, 270 k-points, spin-polarised): from 6.1 min (3 steps) to 49 min (12 steps) on 16 vCPUs, summing to 2.4 h.", "r²SCAN relaxation in a fixed cell for the elastic constants, with its SCF unconverged, 8 runs (18 atoms, 270 k-points, spin-polarised): 22 min to 1.9 h each on 16 vCPUs (Intel Xeon), summing to 8.5 h.", "r²SCAN relaxation in a fixed cell for the elastic constants (18 atoms, 270 k-points, spin-polarised, 4 steps): 53 min on 16 vCPUs (AMD EPYC).", "r²SCAN relaxation in a fixed cell for the elastic constants, unfinished (18 atoms, 270 k-points, spin-polarised): 5.1 h on 16 vCPUs (Intel Xeon).", "Together these used 268 vCPU-hours."]}}